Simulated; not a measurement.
{"formula": "Sr2MgIr4Ge3", "space_group": "P-4m2", "property": "relaxed structure and formation energy", "method": {"name": "r²SCAN", "program": "our DFT code", "known_error": "On alloys and other crystals with few anions or none in our tests, it missed measured formation enthalpies by 0.05 eV per atom and volumes by 1.5% on average. Its competing phases and elements may have used any of our builds. Put on one zero, their energies agreed within 0.13 meV per atom in nine of ten, but about one magnetic run in fifty ended in another state."}, "notes": ["A learned potential took the relaxation's first steps, and DFT finished it. No distortion of lower symmetry was looked for, except any that an order of spins or orbitals brings, so the crystal may be unstable against one.", "The values with spin–orbit coupling rest on a further run, with no atom moved. All the others leave it out. In our tests on six compounds, our DFT code and VASP differed by 0.01 eV per atom on average in the coupling's effect on the formation energy.", "The hull is built from a list of measured and predicted phases of these elements, in the same method. Most of those were relaxed by a learned potential and then loosely by DFT, which in a few left the potential's cell as it was.", "In our tests the cohesive energies of 22 transition metals missed by 0.4 eV per atom on average, and a compound carries its elements' errors in proportion.", "The states at the Fermi level are averaged over about 0.1 eV.", "A label such as Ir1 counts that element's sites, in the structure's order.", "The formation energy is relative to fcc Sr (ferromagnetic in r²SCAN, unlike the real metal; the moments lower that metal by about 8 meV per Sr atom), hcp Mg, fcc Ir and diamond Ge.", "Our list of phases has no other structure of this formula, so none was compared."], "values": {"formation_energy_eV_per_atom": -0.638, "energy_above_hull_meV_per_atom": 11, "cohesive_energy_eV_per_atom": 5.18, "band_gap_eV": 0.0, "states_at_fermi_level_per_eV_per_atom": 0.35, "unenhanced_sommerfeld_coefficient_mJ_per_K2_per_mol_of_atoms": 0.82, "density_g_per_cm3": 10.39, "volume_Å3_per_atom": 18.96, "magnetic_order": "none", "formation_energy_with_spin_orbit_eV_per_atom": -0.613, "band_gap_with_spin_orbit_eV": 0.0, "states_at_fermi_level_with_spin_orbit_per_eV_per_atom": 0.36, "dimensions_of_bonding": 3, "is_polar": false, "nearest_neighbours_Å": {"Ir–Ge": 2.49, "Mg–Ir": 2.58, "Sr–Ir": 3.23}, "neighbours": {"Sr": "8 Ir (4 at 3.23 and 4 at 3.36 Å), 6 Ge (4 at 3.27 and 2 at 3.42 Å) and 2 Mg at 3.42 Å [1 more Ge at 3.92 Å]", "Mg": "4 Ir at 2.58 Å, 4 Ge at 2.99 Å and 4 Sr at 3.42 Å [distorted cuboctahedron]", "Ir1 and Ir2": "4 Ge at 2.49 Å, 4 Ir at 2.99 Å and 4 Sr at 3.36 Å", "Ir3": "3 Ge (1 at 2.52 and 2 at 2.58 Å), 2 Mg at 2.58 Å and 4 Sr at 3.23 Å", "Ge1": "4 Ir at 2.58 Å, 4 Mg at 2.99 Å and 4 Sr at 3.42 Å [distorted cuboctahedron]", "Ge2": "5 Ir (4 at 2.49 and 1 at 2.52 Å) and 4 Sr at 3.27 Å"}, "shortest_distances_of_other_pairs_Å": {"Ge–Ge": 3.97}, "lowest_mixture_of_other_formulas": [{"formula": "Sr3Ir4Ge4", "space_group": "I-43m", "share_of_atoms": 0.55, "formation_energy_eV_per_atom": -0.707, "structure_is_by_analogy": true}, {"formula": "SrIr2Ge2", "space_group": "I4/mmm", "share_of_atoms": 0.25, "formation_energy_eV_per_atom": -0.721, "structure_is_from": "the Materials Project"}, {"formula": "MgIr", "space_group": "Cmce", "share_of_atoms": 0.2, "formation_energy_eV_per_atom": -0.401, "structure_is_from": "the Materials Project"}], "energy_above_that_mixture_meV_per_atom": 11}, "structure": {"cell": {"a": 4.229, "c": 10.598}, "sites": [["Sr", "2g", 0, 0.5, 0.253], ["Mg", "1a", 0, 0, 0], ["Ir", "1c", 0.5, 0.5, 0.5], ["Ir", "1d", 0, 0, 0.5], ["Ir", "2g", 0, 0.5, 0.8609], ["Ge", "1b", 0.5, 0.5, 0], ["Ge", "2g", 0, 0.5, 0.6233]], "relaxed_in": "r²SCAN", "before_relaxation": {"source": "a calculated one from the Alexandria database", "space_group": "P-4m2", "cell": {"a": 4.26, "c": 10.715}, "sites": [["Sr", "2g", 0, 0.5, 0.2536], ["Mg", "1a", 0, 0, 0], ["Ir", "1c", 0.5, 0.5, 0.5], ["Ir", "1d", 0, 0, 0.5], ["Ir", "2g", 0, 0.5, 0.8605], ["Ge", "1b", 0.5, 0.5, 0], ["Ge", "2g", 0, 0.5, 0.624]]}}, "notes_on_the_results": {"notes": ["The relaxed crystal is itself among the listed phases, one from Alexandria.", "No lower state came from starting with parallel or opposed spins."]}, "run_times": {"relaxation_and_ground_state": ["The learned potential PET-MAD, first guess at the structure, which DFT may not use (10 atoms): 14 s on 4 vCPUs (AMD EPYC).", "Our DFT code, r²SCAN single point, 8 runs (10 atoms): from 13 s (196 k-points, light settings) to 33 s (196 k-points, spin-polarised, light settings) on 4 vCPUs (AMD EPYC), summing to 2.5 min.", "Our DFT code, r²SCAN single point, 4 runs (20 atoms, spin-polarised, light settings): from 17 s (98 k-points) to 30 s (108 k-points) on 16 vCPUs (AMD EPYC), summing to 99 s.", "Our DFT code, r²SCAN relaxation (10 atoms, 196 k-points, 6 steps): 30 s on 4 vCPUs (AMD EPYC).", "Our DFT code, r²SCAN single point with band energies (10 atoms, 256 k-points, bands at 126 k-points): 15 s on 16 vCPUs (AMD EPYC).", "Our DFT code, r²SCAN single point with density of states (10 atoms, 147 k-points, 1,176-point k-mesh for the density of states): 24 s on 4 vCPUs (AMD EPYC).", "Our DFT code, r²SCAN+SOC single point with density of states (10 atoms, 147 k-points, 1,176-point k-mesh for the density of states): 46 s on 16 vCPUs (AMD EPYC).", "Together these used 57 vCPU-minutes."]}}